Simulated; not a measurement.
{"formula": "CsK2LiH4", "space_group": "Cmcm", "property": "relaxed structure and formation energy", "method": {"name": "r²SCAN", "program": "dft", "known_error": "On compounds other than oxides and halides in our tests, it missed measured formation enthalpies by 0.06 eV per atom and volumes by 1.6% on average. Its competing phases and elements may have used any of our builds. Put on one zero, their energies agreed within 0.13 meV per atom in nine of ten, but about one magnetic run in fifty ended in another state."}, "notes": ["A learned potential took the relaxation's first steps, and DFT finished it. No distortion of lower symmetry was looked for, except any that an order of spins or orbitals brings, so the crystal may be unstable against one.", "The hull is built from a list of measured and predicted phases of these elements, in the same method. Most of those were relaxed by a learned potential and then loosely by DFT, which in a few left the potential's cell as it was.", "The formation energy leaves out zero-point energy, which matters with so much hydrogen.", "A label such as H1 counts that element's sites, in the structure's order.", "The formation energy is relative to bcc Cs, bcc K, bcc Li and H₂ molecules.", "Our list of phases has no other structure of this formula, so none was compared.", "The gap in r²SCAN is typically 20 to 30% too narrow, by our tests."], "values": {"formation_energy_eV_per_atom": -0.303, "energy_above_hull_meV_per_atom": 28, "cohesive_energy_eV_per_atom": 1.97, "band_gap_eV": 3.81, "gap_is_direct": true, "least_direct_gap_eV": 3.81, "density_g_per_cm3": 2.13, "volume_Å3_per_atom": 21.64, "magnetic_order": "none", "dimensions_of_bonding": 3, "is_polar": false, "nearest_neighbours_Å": {"Li–H": 1.87, "K–H": 2.72, "Cs–H": 3.16}, "neighbours": {"Cs": "8 H (4 at 3.16, 2 at 3.38 and 2 at 3.55 Å) and 2 Li at 3.54 Å (Li–Cs–Li 67°)", "K": "6 H at 2.72 to 2.81 Å [KH₆ octahedron, angles 71 to 99°]", "Li": "4 H (2 at 1.87 and 2 at 2.19 Å) [LiH₄, with angles of 104, 113 and 127°]", "H1": "4 K at 2.73 Å and 2 Cs at 3.55 Å", "H2": "2 Li at 2.19 Å (127° apart), 2 K at 2.72 Å and 2 Cs at 3.38 Å", "H3": "1 Li at 1.87 Å, 3 K (1 at 2.74 and 2 at 2.81 Å) and 2 Cs at 3.16 Å"}, "shortest_distances_of_other_pairs_Å": {"K–Li": 3.39, "K–K": 3.82, "Cs–Cs": 3.91, "Li–Li": 3.91}, "lowest_mixture_of_other_formulas": [{"formula": "KH", "space_group": "Fm-3m", "share_of_atoms": 0.5, "formation_energy_eV_per_atom": -0.292, "structure_is_from": "the Materials Project"}, {"formula": "CsLiH2", "space_group": "C2/c", "share_of_atoms": 0.5, "formation_energy_eV_per_atom": -0.37, "structure_is_by_analogy": true}], "energy_above_that_mixture_meV_per_atom": 28}, "structure": {"cell": {"a": 3.911, "b": 13.393, "c": 13.218}, "sites": [["Cs", "4c", 0, 0.0966, 0.25], ["K", "8f", 0, 0.3649, 0.0459], ["Li", "4c", 0, 0.8171, 0.25], ["H", "4a", 0, 0, 0], ["H", "4c", 0, 0.3904, 0.25], ["H", "8f", 0, 0.2596, 0.6318]], "relaxed_in": "r²SCAN", "before_relaxation": {"source": "a calculated one from the Alexandria database", "space_group": "Cmcm", "cell": {"a": 3.907, "b": 13.328, "c": 13.216}, "sites": [["Cs", "4c", 0, 0.0964, 0.25], ["K", "8f", 0, 0.365, 0.0462], ["Li", "4c", 0, 0.817, 0.25], ["H", "4a", 0, 0, 0], ["H", "4c", 0, 0.3895, 0.25], ["H", "8f", 0, 0.2607, 0.6318]]}}, "notes_on_the_results": {"notes": ["Through its 4 H, Li shares corners with 2 Li (Li–H–Li 127°). That count leaves out Cs and K.", "No moments survive from a start with parallel spins.", "The band gap is direct, at Γ."]}, "run_times": {"relaxation_and_ground_state": ["The learned potential PET-MAD, first guess at the structure, which DFT may not use (16 atoms): 18 s on 4 vCPUs (Intel Xeon).", "r²SCAN single point (16 atoms, 24 k-points, spin-polarised): 13 s on 4 vCPUs (Intel Xeon).", "r²SCAN single point (16 atoms, 180 k-points): 7 s on 16 vCPUs (Intel Xeon).", "r²SCAN relaxation (16 atoms, 24 k-points, 4 steps): 15 s on 4 vCPUs (Intel Xeon).", "r²SCAN single point with band energies (16 atoms, 24 k-points, bands at 66 k-points): 5 s on 16 vCPUs (AMD EPYC).", "r²SCAN single point with band energies, 2 runs (16 atoms, 24 k-points): 10 s (bands at 8 k-points) and 20 s (bands at 18 k-points) on 4 vCPUs (Intel Xeon).", "Together these used 8.3 vCPU-minutes."]}}